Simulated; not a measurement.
{"formula": "PS", "space_group": "P2_1/c", "property": "electric field gradients and quadrupole couplings", "method": {"name": "r²SCAN+rVV10", "program": "dft", "known_error": "In our tests on 74 crystals, 83 quadrupole couplings of various elements lay typically 10% from the measured ones, and within 25% four times in five, though small ones can be far off."}, "notes": ["The gradients are for atoms at rest. Vzz is the tensor's principal value of largest size. A coupling is the size of eQVzz/h, for the isotope's tabulated quadrupole moment Q (Stone, IAEA, INDC(NDS)-0833, 2021). A site's number counts its element's sites in the structure's order.", "The remaining notes are on the crystal's structure and ground state.", "The gap in r²SCAN+rVV10 is typically 20 to 30% too narrow, by our tests."], "caution": "Some of these results are doubtful; see the notes after them.", "values": {"sites": {"P1": {"Vzz_1e21_V_per_m2": -11.9, "asymmetry": 0.23}, "P2": {"Vzz_1e21_V_per_m2": -12.4, "asymmetry": 0.23}, "P3": {"Vzz_1e21_V_per_m2": -11.8, "asymmetry": 0.43}, "P4": {"Vzz_1e21_V_per_m2": -11.6, "asymmetry": 0.44}, "S1": {"Vzz_1e21_V_per_m2": -19.4, "asymmetry": 0.87, "Vzz_axis": "at 89° to its shortest bond (to P)", "isotope": "33S", "quadrupole_coupling_size_MHz": 32.5, "highest_NQR_line_MHz": 18.2}, "S2": {"Vzz_1e21_V_per_m2": -20.0, "asymmetry": 0.86, "Vzz_axis": "at 90° to its shortest bond (to P)", "isotope": "33S", "quadrupole_coupling_size_MHz": 33.6, "highest_NQR_line_MHz": 18.7}, "S3": {"Vzz_1e21_V_per_m2": -18.2, "asymmetry": 0.54, "Vzz_axis": "at 89° to its shortest bond (to P)", "isotope": "33S", "quadrupole_coupling_size_MHz": 30.5, "highest_NQR_line_MHz": 16.0}, "S4": {"Vzz_1e21_V_per_m2": -18.9, "asymmetry": 0.89, "Vzz_axis": "at 89° to its shortest bond (to P)", "isotope": "33S", "quadrupole_coupling_size_MHz": 31.6, "highest_NQR_line_MHz": 17.8}}}, "structure": {"cell": {"a": 10.85, "b": 7.05, "c": 11.09, "beta": 115.17}, "sites": [["P", "4e", 0.1695, 0.1983, 0.2424], ["P", "4e", 0.1734, 0.6307, 0.2985], ["P", "4e", 0.2672, 0.0014, 0.154], ["P", "4e", 0.3303, 0.6817, 0.9428], ["S", "4e", 0.1158, 0.714, 0.6176], ["S", "4e", 0.2032, 0.056, 0.4238], ["S", "4e", 0.3165, 0.0785, 0.7997], ["S", "4e", 0.432, 0.6038, 0.8246]], "relaxed_in": "r²SCAN+rVV10", "starting_structure": "a guess, made by putting other elements into another crystal's structure, and relaxing or resizing it with learned potentials"}, "ground_state": {"method": "r²SCAN+rVV10", "program": "dft", "energy_above_hull_meV_per_atom": 0, "magnetic_order": "none"}, "notes_on_the_results": {"notes": ["By Löwdin's projections, S1's p orbital along the axis of Vzz holds 1.82 electrons, and the two across it 1.28 each on average; S2's p orbital along the axis of Vzz holds 1.82 electrons, and the two across it 1.28 each on average; S4's p orbital along the axis of Vzz holds 1.79 electrons, and the two across it 1.26 each on average. These counts move charge from anions to cations, so they compare only between sites with like neighbours, and to about 0.03 electron. In our tests such counts followed large changes of a gradient, but not always those of about 10%.", "Where the asymmetry is near 1, Vzz's sign and axis say little."]}, "run_times": {"this_property": ["r²SCAN+rVV10 single point with electric field gradients (32 atoms, 48 k-points): 24 s on 16 vCPUs (AMD EPYC).", "r²SCAN+rVV10 single point (32 atoms, 48 k-points): 36 s on 16 vCPUs (AMD EPYC).", "Together these used 16 vCPU-minutes."]}}